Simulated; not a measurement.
{"formula": "Ti3PdAl2C", "space_group": "Fd-3m", "property": "optical response and colour of a metal", "method": {"name": "r²SCAN", "program": "dft", "known_error": "In our tests on 21 metals, its reflectance near 633 nm missed the measured one by 4 percentage points in the median, but by 19 to 28 in copper, TiN and AuAl₂, and in an earlier test by 38 in VN."}, "notes": ["The spectrum is that of independent particles, without local fields or spin–orbit coupling. The free electrons' damping isn't calculated, but taken as 0.1 eV. The transitions between bands are smeared by 0.1 eV, and their lifetimes, which would smooth peaks and dips, are left out.", "A reflectance is a flat surface's at normal incidence, and the colour is that of its mirror reflection in daylight. They and ε are means over polarisations. The film is free-standing and has that mean ε, and the sunlight is AM1.5G. The sphere is far smaller than the wavelength, and a value for a range is a mean over photon energy.", "The lowest plasmon is taken as the first energy at which ε₁ rises through zero with an ε₂ under 2, or under 5 if that zero is sharp. The strongest peak of energy loss can lie far higher. Over 8 eV ε₁ often grazes zero, so the plasmon can be many eV wide, and another zero could have counted. Its energy hasn't been tested against measurement."], "structure": {"origin_choice": 2, "cell": {"a": 11.619}, "sites": [["Ti", "48f", 0.4417, 0.125, 0.125], ["Pd", "16c", 0, 0, 0], ["Al", "32e", 0.2097, 0.2097, 0.2097], ["C", "16d", 0.5, 0.5, 0.5]], "relaxed_in": "r²SCAN", "starting_structure": "a guess, made by putting other elements into another crystal's structure, and relaxing or resizing it with learned potentials"}, "values": {"unscreened_plasma_energy_of_free_electrons_eV": 1.55, "lowest_plasmon_eV": 17.84, "interband_onset_eV": null, "reflectance_percent": {"450 nm": 45, "550 nm": 46, "633 nm": 54, "650 nm": 55}, "permittivity_at_633_nm": {"ε1": -1.8, "ε2": 18}, "interband_ε2": {"0.5 eV": 70, "0.75 eV": 62, "1 eV": 31, "1.25 eV": 25, "1.5 eV": 26, "2 eV": 17, "3 eV": 13, "5 eV": 9.1}, "plasmonic_quality_−ε1/ε2_at_633_nm": 0.1, "colour_CIELAB": {"L*": 74, "a*": 5, "b*": 3, "C*": 6}, "sunlight_absorbed_by_an_opaque_piece_percent": 46, "daylight_through_a_10_nm_film_percent": 30, "absorption_of_a_small_sphere_in_water_um2_per_um3": {"400 to 700 nm": 16, "700 to 1350 nm": 5.2}, "mean_interband_ε2_from_800_to_2500_nm": 41}, "ground_state": {"method": "r²SCAN", "program": "dft", "energy_above_hull_meV_per_atom": 0, "magnetic_order": "none"}, "notes_on_the_results": {"notes": ["The mean ε₁ first rises through zero at 1.11 eV, but with an ε₂ of 26 that is too damped to count as a plasmon. The lowest zero that is sharp, or has little loss, is the plasmon at 17.84 eV.", "Up to 8 eV, the mean ε₂ of the transitions between bands has a local peak of 11 at 5.4 eV. It is already over 1 at 0.3 eV, the lowest energy that is looked at, so no onset is given. A clear window, in which it stays under 1 just above the plasmon, is looked for only where the plasmon lies under 5 eV.", "The absorption of a small sphere of it in water has no strong, clear peak between 0.5 and 5 eV, but rises to 43 μm² per μm³ by 5 eV. The sphere's plasmon needs ε₁ near −3.5 and a small ε₂."]}, "run_times": {"this_property": ["r²SCAN single point with independent-particle optics (28 atoms, 6×6×6 k-mesh, 331 bands, k·p interpolation between the k-points): 4.5 min on 4 vCPUs (Intel Xeon)."]}}